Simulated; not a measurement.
{"formula": "ScMg4Au5", "space_group": "P4/mmm", "property": "plasma frequency and Fermi velocity", "method": {"name": "r²SCAN", "program": "The DFT code and BoltzTraP2 26.3.1", "known_error": "In our tests on 28 metals, its plasma frequencies missed the measured ones by 13% in the median and were mostly too high, most of all in the magnets Fe and FeSn, at 1.7 and 2.6 times the measured."}, "notes": ["BoltzTraP2 interpolated the bands from 304 irreducible k-points. The sums over the Fermi surface are at 300 K, without spin–orbit coupling. The plasma frequency is Drude's, unscreened. All electrons are taken to have one mean free path λ, which isn't calculated. Correlations that make electrons heavier are left out."], "values": {"plasma_frequency_eV": 6.75, "rms_fermi_velocity_1e5_m_per_s": 9.58, "resistivity_times_mean_free_path_1e-16_ohm_m2": 10.8, "lowest_plasma_frequency_eV": 6.38, "highest_plasma_frequency_eV": 6.93, "resistivity_times_mean_free_path_along_best_axis_1e-16_ohm_m2": 10.0, "resistivity_times_mean_free_path_along_worst_axis_1e-16_ohm_m2": 12.8}, "structure": {"cell": {"a": 3.287, "c": 16.572}, "sites": [["Sc", "1a", 0, 0, 0], ["Mg", "2g", 0, 0, 0.2054], ["Mg", "2g", 0, 0, 0.4024], ["Au", "1d", 0.5, 0.5, 0.5], ["Au", "2h", 0.5, 0.5, 0.1038], ["Au", "2h", 0.5, 0.5, 0.3044]], "relaxed_in": "r²SCAN", "starting_structure": "a calculated one from the Alexandria database"}, "ground_state": {"method": "r²SCAN", "program": "dft", "energy_above_hull_meV_per_atom": 11, "magnetic_order": "none"}, "notes_on_the_results": {"notes": ["The plasma frequency is 6.93 eV in the ab plane and 6.38 along c, with a root mean square of 6.75. On their own k-mesh, these sums have 0.34 states per eV and atom at the Fermi level.", "The resistivity times λ is 10.0 × 10⁻¹⁶ Ω m² in the ab plane and 12.8 along c, with a harmonic mean of 10.8."]}, "run_times": {"this_property": ["r²SCAN single point with band energies (10 atoms, 288 k-points, bands at 56 k-points): 15 s on 4 vCPUs (AMD EPYC).", "r²SCAN single point with band energies, 4 runs (10 atoms, 288 k-points): from 6 s (bands at 128 k-points) to 32 s (bands at 320 k-points) on 16 vCPUs (AMD EPYC), summing to 69 s.", "BoltzTraP2, band interpolation and Boltzmann transport, 3 runs (10 atoms, 7 bands): from 15 s (304 irreducible k-points) to 17 s (128 irreducible k-points) on 4 vCPUs (AMD EPYC), summing to 48 s.", "Together these used 23 vCPU-minutes."]}}